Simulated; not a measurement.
{"step": "CH3CHCH* → CH3CCH* + H*", "face": "Cu(111)", "about": "Part of a network of reactions for the thermal atomic layer deposition of Cu on itself. The slab was cut from the crystal at rev-vdW-DF2's lattice (a = 3.608 Å), and is 6.2 Å thick, with its lowest 50% of atoms held. In rev-vdW-DF2's tests of this slab with Cl, CO and an adatom, a finer k-mesh than the energies' moved an energy of adsorption by up to 0.02 eV (1.4%), a wider cell (where the site was the same) by 0.03 eV (2.2%), and more held layers by 0.04 eV (3.0%), where the percentages are of those energies' mean size.", "method": "Plane-wave PAW DFT in our DFT code. rev-vdW-DF2 made the structures and vibrations, from starts that learned potentials proposed, and r²SCAN+rVV10, optB88-vdW and RPBE are single points on those structures. optB88-vdW is close kin to rev-vdW-DF2, so their agreement shows little, and RPBE has no dispersion, so it binds large fragments too weakly. A star marks what is adsorbed. Each fragment is alone in its cell on a clean face, where a film that grows is crowded and rough. Energies are electronic, with no zero-point energy unless they say so. The slab is Cu64, with its lowest 32 atoms held, in a cell of 0.90 nm² by 22.5 Å, with a dipole correction. Its k-mesh is 2×2 shifted for structures and 4×4 shifted for energies, which are extrapolated from a Gaussian smearing of 0.2 eV. Each energy had a search for lower electronic states. rev-vdW-DF2's also tested for a magnet, and the other methods have spin only where it found one. Wavenumbers are with the slab held still, so by the reduced mass the stretch of a bond to one of its atoms is too low, by up to about half where that atom is much the lighter. Reactants and products are each at their lowest found, and apart, from runs that aren't among those timed here. Atoms count as bonded within 1.22 times the sum of their covalent radii plus 0.1 Å, and hollows of different stacking aren't told apart.", "search": "The learned potential PET-MAD began 18 scans and 40 guesses with the bonds half made, and refined the lowest, which it also tried at 24 other places. Another learned potential climbed from 32 copies of the lowest tops. DFT tried 1 of the lowest paths, and a lower one may exist. Moves between sites and conformers are taken to be faster than the step. One calculator jumped between all these structures, which is the likely cause of any warning on its trajectory's energy.", "known_errors": ["Against 15 barriers of small molecules on Ru, Rh, Ir and NiAl, derived from measurements (three are those of functionals that match molecular beams, one of them RPBE), the mean absolute error was 0.41 eV (46% of the mean size) in rev-vdW-DF2, 0.50 (55%) in r²SCAN+rVV10, 0.35 (39%) in optB88-vdW and 0.16 (18%) in RPBE. On average rev-vdW-DF2 put the 7 from the gas 0.56 eV (77%) too low, the 5 splittings on the surface 0.29 eV (31%) too low and the 3 recombinations 0.28 eV (22%) too high. In rev-vdW-DF2, 29 differences between them of over 0.2 eV (0.87 on average) were 58% off, and 86% had the right sign. So rev-vdW-DF2 missed our pass mark (0.2 eV and 25%, with differences under 50% off and 85% right in sign). RPBE met it. Trends between faces are barely tested. No measured case had a halogen, a precursor or a large ligand, or was on Mo or a silicide.", "A random 162 steps were searched again on PET-MAD alone, about three times as hard and from another seed. In rev-vdW-DF2 its top was over 0.1 eV lower (about 14% of a typical barrier) in 24, and that much higher in 11. Only 10 of the lower ones were converged saddles that lead to the products, and those were at most 0.5 eV lower.", "As a test of the program alone, VASP made r²SCAN+rVV10 single points on the same structures for 1099 steps of smaller fragments without spin. Its barriers differed from our DFT code's by a mean 0.004 eV (0.6% of their mean size), and by at most 0.03."], "outcome": "The top is a saddle that was converged on DFT's forces, with a negative curvature along its mode. DFT relaxations from its two sides gave the structures before and after it. Those could stop at 0.05 eV/Å, so either may be a shelf and no true minimum.", "top_above_the_reactants_eV": {"rev-vdW-DF2": 0.88, "r²SCAN+rVV10": 0.77, "optB88-vdW": 1.01, "RPBE": 1.07, "range": "0.30 eV, 32% of their mean size (0.24 eV without RPBE)"}, "reaction_energy_eV": {"rev-vdW-DF2": 0.1, "r²SCAN+rVV10": -0.09, "optB88-vdW": 0.2, "RPBE": 0.27, "range": "0.36 eV, 218% of their mean size (0.29 eV without RPBE)", "signs": "differ"}, "rates": {"about": "By transition-state theory, at kT/h over the highest in free energy of the top and the two sides, with no tunnelling, diffusion or count of equivalent paths. Where two fragments meet, a constant is per site, and is to be multiplied by both coverages. The adsorbate's atoms vibrate harmonically on a rigid slab, with imaginary modes and those under 50 cm⁻¹ raised to that, which understates the entropy of what is loosely bound.", "°C": [200, 300, 400], "forward": {"rev-vdW-DF2_zero_point_change_to_the_top_eV": -0.18, "rev-vdW-DF2_prefactor_over_the_top_at_300_°C_per_s": "3.5e+12", "log10_rate_constant_per_s": {"rev-vdW-DF2": [5.0, 6.4, 7.3], "r²SCAN+rVV10": [6.2, 7.3, 8.2], "optB88-vdW": [3.7, 5.3, 6.4], "RPBE": [3.0, 4.7, 5.9], "range": [3.2, 2.6, 2.3], "range_without_RPBE": [2.5, 2.0, 1.8]}}, "backward": {"rev-vdW-DF2_zero_point_change_to_the_top_eV": -0.04, "rev-vdW-DF2_prefactor_over_the_top_at_300_°C_per_s": "9.6e+12", "log10_rate_constant_per_s": {"rev-vdW-DF2": [5.1, 6.5, 7.5], "r²SCAN+rVV10": [4.2, 5.8, 6.9], "optB88-vdW": [4.8, 6.3, 7.3], "RPBE": [4.9, 6.4, 7.4], "range": [0.9, 0.7, 0.6], "range_without_RPBE": [0.9, 0.7, 0.6]}}}, "in_rev-vdW-DF2": {"apart": {"CH3CHCH*": "C to 3 Cu; C to 1 Cu", "CH3CCH*": "C to 3 Cu (×2)", "H*": "H to 3 Cu"}, "along_the_path": {"before": {"eV_against_the_top_on_the_structures_mesh": -0.95, "parting_C3–H4_Å": 1.1, "bonded": "C to 3 Cu; C to 1 Cu"}, "top": {"eV_against_the_top_on_the_structures_mesh": 0.0, "parting_C3–H4_Å": 1.56, "bonded": "C to 3 Cu (×2); H to 2 Cu"}, "after": {"eV_against_the_top_on_the_structures_mesh": -0.71, "parting_C3–H4_Å": 2.88, "bonded": "C to 3 Cu (×2); H to 3 Cu"}}, "at_the_top": {"bonds_to_the_slab_Å": {"C1–Cu(s)": [2.04, 2.06, 2.11], "C3–Cu(s)": [2.15, 2.16, 2.3], "H4–Cu(s)": [1.7, 1.81]}, "own_bonds_Å": {"C1–H2": 1.1, "C1–C3": 1.39, "C3–C5": 1.51, "C5–H6": 1.1, "C5–H7": 1.1, "C5–H8": 1.1}, "bader_charge_e": -0.63, "bader_charges_e": {"C1": -0.41, "H2": 0.06, "C3": -0.28, "H4": -0.1, "C5": 0.04, "H6": 0.02, "H7": 0.03, "H8": 0.02}, "work_function_eV": {"clean": 5.02, "with_it": 4.33}, "d_band_centre_of_the_bonded_atoms_when_clean_eV": -2.44, "largest_move_of_a_slab_atom_Å": 0.22, "wavenumbers_cm-1": "926i 64 90 146 218 264 306 412 527 756 890 925 973 1003 1067 1115 1316 1345 1415 1429 2923 2958 2990 3017", "structure_Å": "C1 0.00 0.00 1.47; H2 -0.59 0.19 2.38; C3 1.18 -0.71 1.63; H4 2.44 -0.02 1.02; C5 1.68 -1.22 2.96; H6 2.72 -1.58 2.91; H7 1.05 -2.07 3.27; H8 1.61 -0.43 3.73; Cu(s) 1.26 1.01 0.11; Cu(s) -0.08 -1.52 0.08; Cu(s) -1.25 0.80 0.07; Cu(s) 2.47 -1.42 0.04"}}, "run_times": ["a search for a fragment's poses with the learned potential PET-MAD (72 atoms): 546 s on 16 vCPUs (AMD EPYC).", "a search for a step's saddles with the learned potential PET-MAD (72 atoms): 740 s on 16 vCPUs (AMD EPYC).", "rev-vdW-DF2 search for a saddle and its ends in our DFT code, with the learned potential PET-MAD choosing the steps (72 atoms): 556 s on 16 vCPUs (AMD EPYC).", "rev-vdW-DF2 relaxation of a slab in our DFT code (64 atoms): 33 s on 16 vCPUs (AMD EPYC).", "rev-vdW-DF2 single point on a slab in our DFT code, with a search for lower electronic states, 3 runs (64 to 72 atoms): 61 to 339 s each on 16 vCPUs (AMD EPYC, Intel Xeon).", "r²SCAN+rVV10 single point on a slab in our DFT code, with a search for lower electronic states, 2 runs (64 to 72 atoms): 156 to 478 s each on 16 vCPUs (AMD EPYC, Intel Xeon).", "optB88-vdW single point on a slab in our DFT code, with a search for lower electronic states, 2 runs (64 to 72 atoms): 51 to 108 s each on 16 vCPUs (AMD EPYC, Intel Xeon).", "RPBE single point on a slab in our DFT code, with a search for lower electronic states, 2 runs (64 to 72 atoms): 42 to 134 s each on 16 vCPUs (AMD EPYC, Intel Xeon).", "searches for saddles and their ends with a learned potential, and not DFT (72 atoms): 21 s on one shared H100.", "rev-vdW-DF2 force constants of an adsorbate by finite differences in our DFT code, 2 runs (72 atoms): 276 to 307 s each on 16 vCPUs (AMD EPYC)."]}